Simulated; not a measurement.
{"material": "amorphous As₁₁Te₅₀Se₃₉", "nominal_atomic_percent": {"As": 11.0, "Se": 39.0, "Te": 50.0}, "how_its_cells_were_made": "A learned potential (a NEP) cooled 6 melts of about 100 atoms (starting temperature 1200 K) at 0.7 K/ps, under 0.3 GPa, and another, PET-MAD, annealed them. VASP, in r²SCAN+rVV10 without spin, then relaxed each glass's atoms and volume at 0 K. The melts were cooled under a load, which was chosen to bring six trial glasses near their measured densities. So fast a quench leaves more disorder than a real glass has, and the composition may really crystallise or unmix.", "cell": "Number 3 of 6. One cell's values scatter about the glass's.", "atoms_in_the_cell": {"As": 10, "Se": 38, "Te": 49}, "structure": {"method": "A learned potential's quench, last relaxed in r²SCAN+rVV10 by our DFT code.", "cubic_cell_side_angstrom": 14.747, "positions_angstrom": {"As": [[14.65, 10.75, 0.21], [2.4, 8.56, 1.63], [12.69, 13.11, 12.95], [0.35, 5.97, 1.57], [11.02, 2.28, 8.57], [4.79, 4.09, 7.3], [9.28, 10.59, 8.32], [10.68, 2.45, 4.57], [12.43, 5.62, 7.15], [6.97, 13.76, 13.12]], "Se": [[6.06, 5.98, 8.2], [8.34, 10.78, 3.4], [12.67, 3.23, 7.03], [10.81, 0.49, 5.9], [1.85, 14.29, 13.34], [13.56, 6.22, 5.08], [7.37, 7.71, 11.16], [11.44, 3.6, 10.58], [14.49, 11.33, 6.14], [1.28, 11.67, 9.22], [5.06, 13.8, 0.01], [9.13, 2.02, 2.75], [10.13, 10.94, 10.56], [2.08, 4.95, 2.98], [7.13, 7.95, 1.61], [0.11, 11.97, 12.81], [6.78, 12.03, 2.2], [14.44, 2.38, 4.23], [5.85, 3.81, 5.13], [1.66, 7.1, 14.61], [10.15, 8.3, 8.01], [13.37, 0.59, 13.76], [8.52, 12.35, 14.11], [9.79, 5.04, 1.02], [11.69, 12.12, 3.68], [2.38, 10.66, 0.41], [12.87, 4.76, 13.78], [5.51, 10.97, 5.59], [6.12, 2.13, 7.94], [7.04, 9.9, 8.76], [11.96, 12.11, 0.22], [12.5, 2.38, 2.94], [4.68, 9.62, 3.8], [2.71, 0.27, 8.01], [0.32, 8.82, 2.78], [14.58, 5.93, 8.35], [2.0, 14.18, 4.85], [7.65, 1.36, 13.61]], "Te": [[11.88, 7.54, 11.33], [0.92, 9.26, 9.92], [14.27, 12.74, 1.81], [4.67, 0.74, 9.64], [3.75, 10.44, 11.67], [1.79, 10.2, 4.97], [3.66, 1.47, 13.62], [3.08, 6.9, 10.69], [6.2, 5.65, 1.78], [10.01, 5.63, 9.9], [9.65, 5.36, 5.37], [2.28, 3.71, 12.49], [8.11, 13.85, 8.07], [12.54, 11.08, 9.67], [14.73, 8.32, 7.44], [4.32, 4.36, 10.66], [9.44, 12.86, 4.64], [3.81, 2.16, 2.11], [2.24, 12.51, 2.89], [1.44, 2.5, 8.2], [12.66, 0.49, 9.94], [12.41, 10.19, 5.15], [10.87, 1.21, 13.82], [6.05, 12.33, 9.08], [0.34, 2.0, 10.61], [3.19, 11.38, 7.26], [11.83, 5.82, 3.02], [14.74, 3.63, 0.29], [10.02, 14.73, 1.44], [4.02, 7.56, 8.11], [13.97, 5.9, 11.69], [7.89, 5.8, 12.76], [8.7, 4.1, 7.73], [14.28, 0.01, 5.2], [4.99, 7.3, 4.88], [9.16, 0.02, 10.43], [2.45, 6.26, 5.16], [5.64, 13.35, 4.14], [6.11, 0.55, 1.89], [7.33, 2.03, 11.13], [5.29, 9.77, 13.83], [12.29, 13.23, 8.01], [3.7, 13.22, 11.85], [7.79, 10.0, 12.67], [11.25, 8.44, 2.37], [9.49, 7.38, 0.29], [4.04, 1.96, 4.88], [8.9, 8.02, 5.79], [5.42, 5.23, 13.92]]}}, "density": {"method": "The volume that VASP's r²SCAN+rVV10 gave after the learned potential's quench.", "known_error": "It was about 4% under the measured density in 32 chalcogenide glasses and films.", "g_per_cm3": 5.18}, "thermal_conductivity": {"method": "Calculated by the harmonic theory of Allen and Feldman, in r²SCAN+rVV10 without spin, by our plane-wave PAW DFT code. That relaxed the cell's atoms again at its volume, to 0.003 eV/Å, and found its force constants by perturbation theory, at 300 eV and Γ. They were interpolated to 4×4×4 wavevectors. The long-ranged forces of the Born charges are left out in this cell, where the filled and empty levels at that k-point, which may be a defect's, lie within 0.5 eV, and the levels there are smeared by 0.05 eV. A mode's diffusivity sums its couplings to the others by the heat flux, and we gave that sum's delta function a Gaussian's standard deviation of 0.3 meV, which is four spacings of the lower half of the modes. The modes have Bose–Einstein statistics, and the structure is frozen at every temperature. Anharmonicity, the long free paths of sound waves, any electrons' heat and a film's interfaces are left out.", "known_error": "It usually reads low, and it failed its check on changes. For about 35 chalcogenide glasses and films at room temperature, it gave a median of about 0.75 of the measured value, and 0.6 to 1.15 for eight in ten. Most bulk selenides read about 0.7, as did Ge₂Sb₂Te₅, the best-measured film, while one laboratory's films and two Te-rich glasses mostly read high. It followed the changes among bulk Ge–Ga–Se glasses, but among like tellurides it did worse than assuming none. Other temperatures are unchecked, and many such glasses soften or crystallise below 600 K.", "cautions": ["Some of these results are doubtful; see the notes after them."], "at_300_k_w_per_m_k": 0.136, "along_x_y_and_z_at_300_k_w_per_m_k": [0.142, 0.131, 0.134], "by_temperature_w_per_m_k": {"100 K": 0.129, "150 K": 0.133, "200 K": 0.135, "250 K": 0.135, "300 K": 0.136, "400 K": 0.136, "500 K": 0.136, "600 K": 0.136}, "notes_on_the_results": {"cautions": ["In this cell, some interpolated modes away from Γ are imaginary, and are left out."]}}, "run_times": ["r²SCAN+rVV10 relaxation, perturbation theory and Allen–Feldman sums in our DFT code (97 atoms): 1,054 s on 16 vCPUs (AMD EPYC)."]}